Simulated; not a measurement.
{"step": "Rh(CH2CHCHCH2)(Cp)* → Rh(Cp)* + CH2CHCHCH2*", "covered_by": "NH*, 9 in the cell, or 5.7 a nm²", "abbreviations": {"Cp": "cyclopentadienyl, C5H5"}, "face": "Rh(111)", "about": "Part of a network of reactions for the thermal atomic layer deposition of Rh on itself. The slab was cut from the crystal at rev-vdW-DF2's lattice (a = 3.811 Å), and is 6.6 Å thick, with its lowest 50% of atoms held. In rev-vdW-DF2's tests of this slab with Cl, CO and an adatom, a finer k-mesh than the energies' moved an energy of adsorption by up to 0.01 eV (0.6%), a wider cell (where the site was the same) by 0.04 eV (2.1%), and more held layers by 0.06 eV (3.0%), where the percentages are of those energies' mean size. The clean slab has no moment in rev-vdW-DF2, but r²SCAN+rVV10 has a magnetic state that is 3 meV an atom lower, which isn't used.", "method": "Plane-wave PAW DFT in our DFT code. rev-vdW-DF2 made the structures and vibrations, from starts that learned potentials proposed, and r²SCAN+rVV10, optB88-vdW and RPBE are single points on those structures. optB88-vdW is close kin to rev-vdW-DF2, so their agreement shows little. RPBE has no dispersion, so it binds large fragments too weakly, to the slab and to each other. A star marks what is adsorbed. Energies are electronic, with no zero-point energy unless they say so. PET-MAD ran with D3 dispersion. The slab is Rh100, with its lowest 50 atoms held, in a cell of 1.57 nm² by 25 Å, with a dipole correction. Its k-mesh is 2×2 shifted for structures and 3×3 for energies, which are extrapolated from a Gaussian smearing of 0.2 eV. Each energy had a search for lower electronic states. rev-vdW-DF2's also tested for a magnet, and the other methods have spin only where it found one. In a bond or a structure the slab's atoms are marked (s) and the layer's (l), and z is from the slab's highest atom under the layer alone. Atoms count as bonded within 1.22 times the sum of their covalent radii plus 0.1 Å, and hollows of different stacking aren't told apart. Wavenumbers are with the slab held still, so by the reduced mass the stretch of a bond to one of its atoms is too low, by up to about half where that atom is much the lighter. The layer is held still too, so the stretch of a heavy atom's bond to one of its light atoms can be several times too low. The layer's copies are spectators, and whatever the equation names is added to them. Every structure has that same count, which stay whole on the slab but are arranged anew, and its energy is taken against the layer alone, as its own search arranged it, which needn't be the lowest way. What is added can squeeze the spectators into the rest of a small cell, which can cost more than on a wide face at this coverage. Only a metal atom that is added, bare or in a complex, may bond to spectators, and not if one of its ligands is their like. Any other bond to one counts as another species, and so as another step. Whether such a layer would form, or last at a process's temperature, isn't tested here. Each reactant and product is at its lowest found, in a cell of its own with the whole layer. But Rh(CH2CHCHCH2)(Cp)* was sought by landing the free molecule, so a lower form may lie behind a barrier. A path may pass through such a form, and the values still count from the given one.", "the_layer_alone_in_rev-vdW-DF2": {"copies_by_their_bonds": {"N to 3 Rh": 9}}, "search": "The learned potential PET-MAD began 32 scans, tried tops in 96 further arrangements of the spectators, and refined the lowest. DFT tried 1 of its lowest paths, and a lower one may exist. Moves between sites, of the spectators too, are taken to be faster than the step.", "known_errors": ["Against 15 barriers of small molecules on Ru, Rh, Ir and NiAl, derived from measurements (three are those of functionals that match molecular beams, one of them RPBE), the mean absolute error was 0.41 eV (46% of the mean size) in rev-vdW-DF2, 0.50 (55%) in r²SCAN+rVV10, 0.35 (39%) in optB88-vdW and 0.16 (18%) in RPBE. On average rev-vdW-DF2 put the 7 from the gas 0.56 eV (77%) too low, the 5 splittings on the surface 0.29 eV (31%) too low and the 3 recombinations 0.28 eV (22%) too high. In rev-vdW-DF2, 29 differences between them of over 0.2 eV (0.87 on average) were 58% off, and 86% had the right sign. So rev-vdW-DF2 missed our pass mark (0.2 eV and 25%, with differences under 50% off and 85% right in sign). RPBE met it. Trends between faces are barely tested. No measured case had a halogen, a precursor or a large ligand, or was on Mo or a silicide.", "In all 26 whole reactions that were checked against tabulated enthalpies (of metal halides, carbonyls and RuO₄), all four methods put the way from the gaseous precursor to the film too far uphill, by a mean 1.6 to 1.9 eV a molecule (47% to 57% of the mean size). Their spread doesn't show this error, and how it's shared among the steps is unknown.", "That check is of clean faces. Among spectators only two values were checked, water's binding among O on Ru and CO's barrier to burning among O on Rh (with 0.44 of a layer, against the measured 0.5), and the mean absolute error was 0.18 eV (20% of the mean size) in rev-vdW-DF2, 0.33 (37%) in r²SCAN+rVV10, 0.18 (21%) in optB88-vdW and 0.27 (30%) in RPBE. These are too few for a pass.", "A lower arrangement may exist. A fragment that is no step's reactant has seldom had such a start.", "Of 161 random states and tops on covered faces, a search twice as long from another seed found one lower by over 0.1 eV for 29 (18%), by 1.12 eV at most, and only a higher one for 25. It found one for 1 of the 2 that had none.", "In 14 random cases with no spin in the narrower cells, VASP's r²SCAN+rVV10 gave the saddles' heights over their two ends within 0.008 eV of this program's on average (1.0% of their mean size), and 0.04 eV at worst."], "outcome": "The top is a saddle that was converged on DFT's forces, with a negative curvature along its mode. DFT relaxations from its two sides gave the structures before and after it. Those could stop at 0.05 eV/Å, so either may be a shelf and no true minimum. It's the highest point of a path of several stages, not all of which DFT followed. The reactants are still whole on both sides of this saddle, so it only changes how they're bound. A further search went on from there towards the products, and its top lies 0.34 eV lower in rev-vdW-DF2.", "top_above_the_reactants_eV": {"covered": {"r²SCAN+rVV10": 1.0, "optB88-vdW": 0.83, "RPBE": 0.9}, "clean": {"rev-vdW-DF2": 0.64, "r²SCAN+rVV10": 0.7, "optB88-vdW": 0.53, "RPBE": 0.57}}, "top_above_the_free_molecule_eV": {"covered": {"r²SCAN+rVV10": -0.47, "optB88-vdW": -0.23, "RPBE": 2.46, "signs": "differ, but only by RPBE's"}, "clean": {"rev-vdW-DF2": -2.2, "r²SCAN+rVV10": -2.59, "optB88-vdW": -2.27, "RPBE": 0.0}}, "rise_of_the_top_from_the_clean_face_eV": {"r²SCAN+rVV10": 2.12, "optB88-vdW": 2.04, "RPBE": 2.47, "signs": "agree"}, "entrance": "PET-MAD pressed the molecule through the layer onto the slab and lifted it off in several ways, and DFT relaxed only the highest point of the lowest one or two, with the height of its centre held and springs that keep its bonds from stretching far, which can raise it. A point whose layer then moved by over 0.8 Å is passed over, so the easiest way in may be lower. It lay 4.6 Å from the slab, and at -0.17 eV against the free molecule in rev-vdW-DF2. So no clear barrier over the gas was seen, but the potential may hide one further in.", "rates": {"about": "By transition-state theory, at kT/h over the highest in free energy of the top and the two sides, with no tunnelling, diffusion or count of equivalent paths. Where two fragments meet, a constant is per site, and is to be multiplied by both coverages. The adsorbate's atoms vibrate harmonically on a rigid slab, with imaginary modes and those under 50 cm⁻¹ raised to that, which understates the entropy of what is loosely bound. They leave out the layer's own vibrations and the entropy of its arrangements. The products apart have no energy here, so no rise to them is counted.", "°C": [200, 300, 400], "forward": {"rev-vdW-DF2_zero_point_change_to_the_top_eV": -0.03, "rev-vdW-DF2_prefactor_over_the_top_at_300_°C_per_s": "8.7e+12", "log10_rate_constant_per_s": {"rev-vdW-DF2": [3.3, 5.0, 6.2], "r²SCAN+rVV10": [2.6, 4.4, 5.7], "optB88-vdW": [4.4, 5.9, 7.0], "RPBE": [3.6, 5.3, 6.4], "range": [1.8, 1.5, 1.3], "range_without_RPBE": [1.8, 1.5, 1.3]}}, "from_the_gas": {"about": "Of an ideal gas that is trapped at every collision, and then either leaves or takes this step, on 15 sites a nm². It assumes a free way to where the path begins, which may be a ready hole in the layer, so the real chance may be orders of magnitude lower.", "collisions_per_site_and_s_at_10_Pa": [5400.0, 4900.0, 4500.0], "log10_chance_per_collision_if_the_way_in_is_free": {"rev-vdW-DF2": [-4.2, -4.3, -4.4], "r²SCAN+rVV10": [-0.4, -1.1, -1.7], "optB88-vdW": [-2.8, -3.2, -3.5], "RPBE": [-31.5, -26.9, -23.6], "range": [31.1, 25.8, 21.9], "range_without_RPBE": [3.8, 3.2, 2.7]}}}, "in_rev-vdW-DF2": {"apart": {"Rh(CH2CHCHCH2)(Cp)*": "Rh to 4 Rh; C to 1 Rh (×4)"}, "along_the_path": {"before": {"eV_against_the_top_on_the_structures_mesh": -0.23, "parting_Rh1–C7_Å": 2.17, "bonded": "Rh to 3 Rh; C to 1 Rh (×3)"}, "top": {"eV_against_the_top_on_the_structures_mesh": 0.0, "parting_Rh1–C7_Å": 2.12, "bonded": "Rh to 4 Rh; C to 1 Rh (×4)"}, "after": {"eV_against_the_top_on_the_structures_mesh": -0.29, "parting_Rh1–C7_Å": 2.11, "bonded": "Rh to 3 Rh; C to 1 Rh (×4)"}}, "at_the_top": {"bonds_to_the_slab_Å": {"Rh1–Rh(s)": [2.47, 2.73, 2.82, 3.08], "C2–Rh(s)": [2.11], "C5–Rh(s)": [2.47], "C12–Rh(s)": [2.12], "C14–Rh(s)": [2.4]}, "own_bonds_Å": {"C2–C5": 1.46, "Rh1–C7": 2.12, "C5–C7": 1.46, "Rh1–C9": 2.19, "C7–C9": 1.41, "C12–C14": 1.48, "C14–C16": 1.42, "Rh1–C18": 2.43, "C16–C18": 1.4, "Rh1–C20": 2.16, "C12–C20": 1.5, "C18–C20": 1.45}, "bader_charge_e": -0.32, "bader_charges_e": {"Rh1": 0.24, "C2": -0.09, "C5": -0.07, "C7": -0.08, "C9": -0.12, "C12": -0.09, "C14": -0.1, "C16": -0.04, "C18": -0.08, "C20": -0.08}, "work_function_eV": {"the_layer_alone": 3.68, "with_it": 3.47}, "wavenumbers_cm-1": "43 62 83 88 108 123 160 171 183 206 228 254 295 344 365 438 492 546 556 589 683 700 702 732 764 786 791 794 840 851 860 893 907 923 947 964 999 1017 1044 1076 1112 1174 1199 1206 1222 1251 1292 1375 1385 1386 1401 1467 2935 2963 2964 2997 3008 3009 3039 3069 3077 3088 3145", "to_the_nearest_spectators_Å": ["H17–H(l) 1.95", "H4–N(l) 2.34", "H3–N(l) 2.60"], "structure_Å": "Rh1 0.00 0.00 1.97; C2 -2.95 2.79 2.00; H3 -3.84 2.23 2.31; H4 -3.02 3.84 2.26; C5 -1.70 2.16 2.40; H6 -0.98 2.77 2.96; C7 -1.80 0.76 2.80; H8 -2.68 0.23 2.42; C9 -1.07 0.20 3.87; H10 -0.52 0.86 4.54; H11 -1.39 -0.75 4.31; C12 2.47 -1.94 2.01; H13 2.75 -2.99 2.17; C14 3.56 -0.95 2.20; H15 4.61 -1.25 2.12; C16 3.12 -0.02 3.18; H17 3.73 0.76 3.63; C18 1.80 -0.32 3.57; H19 1.35 0.11 4.46; C20 1.32 -1.47 2.84; H21 0.66 -2.21 3.29; Rh(s) -0.31 -1.98 -0.02; Rh(s) -1.66 0.35 -0.18; Rh(s) 1.01 0.25 -0.27; Rh(s) -0.45 2.55 0.31; Rh(s) -3.00 2.63 -0.10; Rh(s) 2.32 -2.02 -0.10; Rh(s) 3.68 0.24 0.11; H(l) 3.75 2.03 2.15; N(l) -2.99 5.88 1.11; N(l) -5.85 1.09 1.11"}}, "notes": ["On the clean face, the reactants are still whole on both sides of the saddle, so it only changes how they're bound.", "In RPBE the reactant lies above the free molecule at this structure, so barriers and rates from that state mean little there."], "doubts": ["Some of these results are doubtful; see the notes after them."], "notes_on_the_results": {"doubts": ["Rh(CH2CHCHCH2)(Cp)* has a ring that lies on the surface, and holds its Rh by only one carbon, so it's well on the way to splitting.", "In rev-vdW-DF2 2 of 6 starts of Rh(CH2CHCHCH2)(Cp)* didn't stay as they were. The lowest of those became Rh(CH2CHCHCH2)* + (Cp)*, 0.42 eV below the given state, which may be short-lived.", "Rh(CH2CHCHCH2)(Cp)* on the clean face has a ring that lies on the slab, and holds its Rh by only one carbon, so it's well on the way to splitting.", "In rev-vdW-DF2 2 of 5 starts of Rh(CH2CHCHCH2)(Cp)* on the clean face didn't stay as they were. The lowest of those became Rh(CH2CHCHCH2)* + (Cp)*, 0.44 eV below the given state, which may be short-lived.", "On a rigid slab the saddle has no imaginary mode, so its lowest one is left out of the rates."]}, "run_times": ["a search for a fragment's layers with the learned potential PET-MAD (162 atoms): 2,649 s on 16 vCPUs (AMD EPYC).", "anneals by molecular dynamics, and relaxations with a learned potential, and not DFT (118 atoms): 111 s on one shared H100.", "relaxations with a learned potential, and not DFT (118 atoms): 1 s on one shared H100.", "rev-vdW-DF2 relaxation of a slab in our DFT code, 4 runs (118 atoms): 83 to 121 s each on 16 vCPUs (AMD EPYC).", "rev-vdW-DF2 single point on a slab in our DFT code, with a search for lower electronic states, 4 runs (118 to 139 atoms): 56 to 1,176 s each on 16 vCPUs (AMD EPYC).", "a search for a fragment's poses with the learned potential PET-MAD (121 atoms): 1,165 s on 16 vCPUs (AMD EPYC).", "a search for a step's saddles with the learned potential PET-MAD, 4 runs (121 to 139 atoms): 2,689 to 4,620 s each on 16 vCPUs (AMD EPYC, Intel Xeon).", "a search for a fragment's poses among spectators with the learned potential PET-MAD (139 atoms): 1,633 s on 16 vCPUs (Intel Xeon).", "rev-vdW-DF2 search for a saddle and its ends in our DFT code, with the learned potential PET-MAD choosing the steps, 3 runs (139 atoms): 1,050 to 2,852 s each on 16 vCPUs (AMD EPYC).", "r²SCAN+rVV10 single point on a slab in our DFT code, with a search for lower electronic states, 2 runs (118 to 139 atoms): 341 to 466 s each on 16 vCPUs (AMD EPYC).", "optB88-vdW single point on a slab in our DFT code, with a search for lower electronic states, 2 runs (118 to 139 atoms): 131 to 441 s each on 16 vCPUs (AMD EPYC, Intel Xeon).", "RPBE single point on a slab in our DFT code, with a search for lower electronic states, 2 runs (118 to 139 atoms): 106 to 138 s each on 16 vCPUs (AMD EPYC, Intel Xeon).", "rev-vdW-DF2 force constants of an adsorbate by finite differences in our DFT code, 4 runs (139 atoms): 1,200 to 1,846 s each on 16 vCPUs (AMD EPYC, Intel Xeon)."]}